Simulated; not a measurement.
{"material": "amorphous SiO₂/largely crystalline HfO₂ with an oxide layer of 75% Sr and 25% Zr", "family": "dipole layers between amorphous silica and largely crystalline hafnia", "design": {"dopant": "Sr", "codopant": "Zr", "share": 25}, "added_cations_1e14_per_cm2": {"Sr": 5.44, "Zr": 1.81}, "method": "Learned potentials made this structure. NEP89 quenched the two films, and PET-MAD relaxed them, and then, with every mass set to 25 u, melted the middle of the stack at 5000 K, held it at 3200 K for 4.5 ps, cooled it to 1400 K in 9 ps and then to 100 K, and relaxed it. r²SCAN at 500 eV (PAW, Γ point, dipole correction) then relaxed it for up to 12 steps, towards 0.12 eV/Å. Atoms tagged 0 stayed where the potentials put them, and those tagged 2 moved as one body. The undoped stacks' and crystalline oxides' values were calculated beforehand in the DFT code, with the same PAW files. A threshold shift is the vacuum step of a blank, which is the same stack with a layer of HfO₂, less this stack's.", "check_against_measurements": "This method missed its check: for six elements, differences between mean shifts were 0.32 V off, where 0.25 was allowed and predicting no change gives 0.44. That supports a large change's direction, and not its size. The other quantities are unchecked. Measured with Sr alone, in other stacks: the most negative of five caps of unknown dose (Kirsch et al., Applied Physics Letters, 2008), whose shifts were 0.25 to 0.6 V in size (Sivasubramani et al., VLSI Symposium 2007). No measured shift was compared for Zr.", "limits": "There is no silicon channel, gate metal or fixed charge, and the layer was put at the interface by hand. The potentials have no explicit long-range electrostatics. PET-MAD's energies favour large dipoles more than r²SCAN's do, so it probably exaggerates differences between layers. The slab's free faces can set its gap. The melt's height is fixed by an assumed volume for each oxide, which the added thickness mostly repeats.", "note": "This is one small glass. Its step scatters from glass to glass by 0.6 to 1.2 V, depending on the layer, so only the mean of many is a prediction. A state's shares are as the DFT code divides it among the atoms, and another division would give other shares.", "zero_of_the_shifts": "The blank only adds HfO₂ to HfO₂, which should shift nothing, yet its vacuum step lies 0.26 ± 0.05 V from that of the stack with no layer, for an unknown cause. So the zero of these shifts is unsure by about that much, and those from the blank were mostly more negative than the measured ones.", "threshold_shift_of_all_cells_V": {"mean": -1.057, "standard_error": 0.075, "cells": 128, "mean_from_the_stack_with_no_layer": -0.793}, "r2SCAN": {"vacuum_step_hafnia_less_silica_eV": -1.535, "slab_gap_eV": 3.983, "highest_filled_state_shares": {"Si": 0.04, "O": 0.94, "Hf": 0.0, "Sr": 0.02, "Zr": 0.0}, "lowest_empty_state_shares": {"Si": 0.0, "O": 0.39, "Hf": 0.61, "Sr": 0.0, "Zr": 0.0}, "threshold_shift_V": 0.027, "largest_force_left_eV_per_angstrom": 0.113, "dopants": {"Sr": {"effective_coordination_number": 5.19, "oxygen_bond_angstrom": 2.504, "share_of_its_oxygens_on_Si": 0.57, "share_of_its_oxygens_on_Hf": 0.46}, "Zr": {"effective_coordination_number": 4.92, "oxygen_bond_angstrom": 2.048, "share_of_its_oxygens_on_Si": 0.45, "share_of_its_oxygens_on_Hf": 0.55}}, "Si_O_Si_bridges": 41, "oxygens_on_one_Si": 14, "O_O_bonds": 0}, "structure_from_the_learned_potentials": {"cell_angstrom": [10.5, 10.5, 29.0], "elements": "Si O O O O O O Si O Si O O Si O Si Si O O O O O O O Si O Si Si Si O Si O O Si O Si O O O Si Si O O O O O O Si Si O O O O O O Si Si O O O O O Si Si O O O O Si O Si O Si O Hf Hf O Hf Hf Hf O O Hf Hf O O Hf Hf O Hf O O O O O O O Hf O Hf Hf O O O Hf O O O O O O Hf O O Hf O O O Hf O O O Hf O O O Hf O Hf O O O O O O O Hf Hf O Hf Hf O O O O Sr Sr O O Zr Sr Zr O O O O Sr Sr O O O O Sr", "tags": "000101010101000101100110101010011100000101101001111000110010110010111110122221212221221211212122211112212211221111111222222112211121212112212111111111111111111111", "positions_angstrom": [[4.192, 7.309, 6.201], [10.113, 2.678, 6.877], [5.676, 0.878, 5.079], [4.402, 4.849, 12.045], [7.445, 2.252, 6.585], [3.47, 7.461, 13.547], [2.158, 2.069, 6.356], [4.044, 9.006, 13.682], [2.629, 6.923, 5.974], [0.166, 3.222, 12.819], [1.363, 6.406, 8.302], [1.148, 8.048, 10.361], [7.486, 5.762, 8.536], [6.693, 7.176, 8.422], [5.198, 10.013, 5.898], [8.21, 0.299, 9.776], [8.448, 8.192, 6.335], [7.818, 5.08, 9.978], [10.019, 9.652, 13.363], [10.499, 6.681, 5.934], [5.989, 3.708, 5.211], [3.763, 3.443, 9.993], [10.334, 5.75, 10.367], [3.377, 1.341, 7.151], [2.817, 10.011, 13.341], [1.363, 6.176, 6.674], [9.424, 0.547, 12.683], [5.959, 2.256, 5.961], [5.337, 9.323, 12.632], [1.162, 3.162, 7.037], [6.44, 9.789, 6.919], [9.534, 3.642, 11.671], [1.164, 6.567, 9.903], [0.229, 1.545, 12.87], [8.837, 1.728, 7.182], [5.156, 6.067, 5.842], [8.263, 9.516, 8.738], [6.666, 4.734, 7.581], [5.213, 7.354, 9.039], [7.792, 6.284, 13.725], [4.788, 8.552, 5.295], [6.78, 0.137, 10.557], [4.838, 5.901, 9.662], [4.737, 2.256, 7.061], [9.255, 0.291, 11.065], [1.644, 3.34, 8.593], [6.424, 5.077, 5.987], [5.382, 9.871, 11.056], [4.2, 0.398, 10.911], [2.945, 2.044, 14.668], [1.53, 4.075, 12.791], [8.926, 6.031, 7.852], [8.643, 1.626, 8.789], [3.774, 10.405, 6.567], [5.26, 4.91, 13.454], [9.062, 5.095, 11.052], [4.245, 7.67, 7.799], [7.83, 5.786, 5.487], [5.192, 8.519, 10.134], [1.404, 4.589, 6.351], [0.516, 7.043, 13.584], [10.09, 8.231, 14.222], [8.938, 6.659, 6.341], [8.978, 0.225, 6.569], [8.216, 1.231, 13.517], [2.813, 1.052, 8.649], [2.411, 5.74, 10.674], [2.502, 2.412, 9.588], [1.82, 1.962, 10.916], [3.832, 4.989, 10.519], [8.482, 5.926, 12.314], [8.029, 9.513, 7.127], [9.238, 1.987, 18.856], [9.546, 1.487, 23.494], [4.298, 9.32, 22.393], [0.8, 7.881, 23.918], [6.047, 1.485, 23.495], [0.64, 3.03, 18.532], [9.546, 6.736, 23.493], [4.307, 9.483, 20.276], [2.548, 8.204, 22.101], [7.796, 9.323, 22.396], [2.548, 6.733, 23.49], [4.032, 1.312, 19.352], [0.794, 5.441, 23.86], [0.797, 4.07, 22.392], [9.511, 5.73, 19.803], [7.792, 5.443, 23.867], [2.573, 10.489, 19.746], [9.924, 3.5, 14.255], [7.798, 2.635, 23.92], [6.4, 7.079, 18.067], [6.048, 2.956, 22.105], [0.709, 4.319, 20.203], [7.798, 7.885, 23.921], [4.297, 7.882, 23.919], [7.796, 4.073, 22.395], [4.465, 2.728, 16.771], [7.821, 8.323, 18.611], [5.871, 0.201, 19.75], [7.786, 9.813, 20.21], [2.547, 2.953, 22.1], [4.295, 2.632, 23.919], [2.492, 5.698, 19.652], [7.792, 0.194, 23.869], [9.535, 0.234, 21.909], [8.026, 5.156, 14.866], [4.2, 6.737, 19.581], [0.8, 2.632, 23.918], [2.543, 0.229, 21.908], [0.719, 8.171, 18.394], [7.826, 7.008, 20.164], [4.336, 4.333, 20.307], [4.549, 3.132, 18.694], [6.413, 1.999, 19.015], [2.258, 9.538, 18.021], [6.274, 9.762, 18.046], [0.798, 9.32, 22.392], [9.546, 8.208, 22.105], [6.042, 0.233, 21.909], [0.794, 0.191, 23.862], [4.297, 4.071, 22.392], [2.544, 5.479, 21.907], [0.744, 6.868, 20.01], [6.067, 4.471, 18.26], [6.048, 6.733, 23.494], [6.041, 5.482, 21.907], [6.019, 5.894, 19.732], [0.777, 9.44, 20.234], [9.546, 9.586, 18.266], [4.298, 0.19, 23.864], [8.532, 7.633, 14.283], [6.048, 8.206, 22.105], [1.069, 1.404, 19.632], [9.535, 5.483, 21.908], [7.779, 3.305, 18.265], [9.713, 0.31, 19.801], [9.547, 2.958, 22.105], [2.547, 1.484, 23.492], [2.204, 5.904, 13.584], [4.297, 5.44, 23.863], [0.148, 8.506, 15.714], [7.872, 4.363, 20.158], [2.036, 6.744, 17.892], [1.426, 0.278, 15.201], [5.683, 0.75, 16.047], [2.604, 4.008, 18.346], [7.596, 2.598, 16.329], [7.964, 3.101, 14.456], [10.088, 5.783, 16.03], [2.802, 3.497, 15.866], [4.539, 9.296, 15.223], [9.589, 4.416, 18.085], [4.031, 4.841, 14.501], [6.174, 6.263, 13.512], [3.715, 2.157, 12.444], [4.219, 7.907, 17.285], [1.155, 2.494, 16.714], [9.432, 7.057, 18.125], [6.158, 3.544, 13.54], [1.752, 5.246, 15.367], [1.859, 10.052, 11.084]]}, "structure_after_r2SCAN": {"cell_angstrom": [10.5, 10.5, 29.0], "elements": "Si O O O O O O Si O Si O O Si O Si Si O O O O O O O Si O Si Si Si O Si O O Si O Si O O O Si Si O O O O O O Si Si O O O O O O Si Si O O O O O Si Si O O O O Si O Si O Si O Hf Hf O Hf Hf Hf O O Hf Hf O O Hf Hf O Hf O O O O O O O Hf O Hf Hf O O O Hf O O O O O O Hf O O Hf O O O Hf O O O Hf O O O Hf O Hf O O O O O O O Hf Hf O Hf Hf O O O O Sr Sr O O Zr Sr Zr O O O O Sr Sr O O O O Sr", "tags": "000101010101000101100110101010011100000101101001111000110010110010111110122221212221221211212122211112212211221111111222222112211121212112212111111111111111111111", "positions_angstrom": [[4.192, 7.309, 6.201], [10.113, 2.678, 6.877], [5.676, 0.878, 5.079], [4.311, 4.924, 12.028], [7.445, 2.252, 6.585], [3.495, 7.512, 13.372], [2.158, 2.069, 6.356], [3.98, 9.073, 13.492], [2.629, 6.923, 5.974], [0.165, 3.229, 12.766], [1.363, 6.406, 8.302], [0.948, 8.031, 10.359], [7.486, 5.762, 8.536], [6.693, 7.176, 8.422], [5.198, 10.013, 5.898], [8.249, 0.299, 9.765], [8.448, 8.192, 6.335], [7.779, 5.07, 9.977], [10.028, 9.689, 13.385], [10.499, 6.681, 5.934], [5.989, 3.708, 5.211], [3.74, 3.482, 9.977], [10.334, 5.613, 10.291], [3.377, 1.341, 7.151], [2.76, 10.032, 13.051], [1.363, 6.176, 6.674], [9.462, 0.551, 12.637], [5.959, 2.256, 5.961], [5.348, 9.431, 12.568], [1.162, 3.162, 7.037], [6.44, 9.789, 6.919], [9.455, 3.606, 11.67], [1.088, 6.559, 9.886], [0.236, 1.569, 12.843], [8.837, 1.728, 7.182], [5.156, 6.067, 5.842], [8.263, 9.516, 8.738], [6.666, 4.734, 7.581], [5.213, 7.354, 9.039], [7.802, 6.327, 13.637], [4.788, 8.552, 5.295], [6.83, 0.156, 10.546], [4.817, 5.907, 9.644], [4.737, 2.256, 7.061], [9.322, 0.258, 11.023], [1.644, 3.34, 8.593], [6.424, 5.077, 5.987], [5.419, 9.913, 10.979], [4.258, 0.442, 10.75], [3.064, 2.04, 14.514], [1.515, 4.086, 12.67], [8.926, 6.031, 7.852], [8.643, 1.626, 8.789], [3.774, 10.405, 6.567], [5.273, 4.976, 13.375], [9.042, 5.061, 11.018], [4.245, 7.67, 7.799], [7.83, 5.786, 5.487], [5.2, 8.524, 10.124], [1.404, 4.589, 6.351], [0.563, 7.083, 13.46], [10.147, 8.237, 14.152], [8.938, 6.659, 6.341], [8.978, 0.225, 6.569], [8.2, 1.238, 13.386], [2.813, 1.052, 8.649], [2.383, 5.816, 10.675], [2.503, 2.423, 9.579], [1.826, 1.95, 10.898], [3.783, 5.028, 10.489], [8.551, 5.982, 12.255], [8.029, 9.513, 7.127], [9.235, 2.045, 18.579], [9.527, 1.572, 23.15], [4.279, 9.405, 22.05], [0.78, 7.966, 23.574], [6.028, 1.57, 23.151], [0.621, 3.066, 18.254], [9.527, 6.821, 23.149], [4.282, 9.538, 19.941], [2.529, 8.289, 21.757], [7.776, 9.408, 22.053], [2.528, 6.818, 23.146], [4.011, 1.328, 18.954], [0.774, 5.526, 23.516], [0.778, 4.155, 22.048], [9.497, 5.821, 19.468], [7.773, 5.528, 23.523], [2.547, 10.523, 19.39], [9.931, 3.555, 14.196], [7.779, 2.72, 23.577], [6.365, 7.153, 17.733], [6.028, 3.041, 21.761], [0.718, 4.387, 19.883], [7.779, 7.97, 23.577], [4.277, 7.967, 23.575], [7.776, 4.158, 22.051], [4.535, 2.814, 16.513], [7.795, 8.387, 18.262], [5.845, 0.25, 19.406], [7.765, 9.859, 19.872], [2.528, 3.038, 21.756], [4.276, 2.717, 23.575], [2.465, 5.772, 19.301], [7.773, 0.279, 23.525], [9.516, 0.319, 21.566], [7.972, 5.168, 14.747], [4.172, 6.81, 19.25], [0.78, 2.717, 23.574], [2.523, 0.314, 21.564], [0.686, 8.233, 17.919], [7.804, 7.085, 19.827], [4.311, 4.422, 19.98], [4.567, 3.179, 18.422], [6.402, 2.09, 18.826], [2.225, 9.622, 17.637], [6.271, 9.854, 17.694], [0.778, 9.405, 22.049], [9.526, 8.293, 21.762], [6.023, 0.318, 21.565], [0.774, 0.276, 23.518], [4.278, 4.156, 22.048], [2.524, 5.564, 21.564], [0.715, 6.934, 19.614], [6.073, 4.539, 17.959], [6.028, 6.818, 23.15], [6.022, 5.567, 21.563], [5.994, 5.973, 19.398], [0.757, 9.486, 19.874], [9.504, 9.666, 17.9], [4.278, 0.276, 23.521], [8.585, 7.639, 14.244], [6.029, 8.291, 21.762], [1.06, 1.442, 19.319], [9.515, 5.568, 21.564], [7.767, 3.356, 18.014], [9.7, 0.342, 19.459], [9.527, 3.042, 21.762], [2.528, 1.569, 23.148], [2.251, 5.931, 13.392], [4.277, 5.525, 23.52], [0.245, 8.451, 15.653], [7.856, 4.44, 19.856], [2.036, 6.793, 17.534], [1.591, 0.265, 15.087], [5.649, 0.817, 15.702], [2.607, 4.057, 18.016], [7.571, 2.588, 16.107], [7.961, 3.127, 14.276], [10.109, 5.717, 15.777], [2.819, 3.534, 15.68], [4.353, 9.432, 15.041], [9.572, 4.458, 17.802], [4.094, 4.952, 14.466], [6.195, 6.331, 13.356], [3.795, 2.14, 12.327], [4.193, 7.93, 16.955], [1.166, 2.499, 16.459], [9.378, 7.105, 17.774], [6.146, 3.596, 13.369], [1.773, 5.256, 15.144], [1.913, 10.039, 10.788]]}, "run_times": ["melt and quench of 2 cells with the learned potential PET-MAD, 64 runs (162 atoms): 3,407 to 6,170 s each on 4 vCPUs (AMD EPYC).", "r²SCAN relaxation, 128 runs (162 atoms): 111 to 1,262 s each on 16 vCPUs (AMD EPYC, Intel Xeon).", "HSE06 single point, 4 runs (162 atoms): 439 to 702 s each on 16 vCPUs (AMD EPYC)."]}